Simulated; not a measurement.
{"formula": "Ba4In3Sn", "space_group": "Pmm2", "property": "magnetic ground state among collinear orders", "method": {"name": "r²SCAN", "program": "dft", "known_error": "On metals with no moment on V to Ni or in an f shell in our tests, it told rightly whether a magnet has a net moment or is an antiferromagnet in 4 of 7, gave moments to 7 of 18 that have no magnetic order, and made weak magnets' moments several times too large. Its competing phases and elements may have used any of our builds. Put on one zero, their energies agreed within 0.13 meV per atom in nine of ten, but about one magnetic run in fifty ended in another state."}, "notes": ["The moments are spins alone, and a site's is that within a sphere whose radius is about 0.4 of its atom's shortest bond.", "A label such as Ba1 counts that element's sites, in the structure's order.", "The values with spin–orbit coupling rest on a further run, with no atom moved and the spins started along c. All the others leave it out."], "caution": "Some of these results are doubtful; see the notes after them.", "values": {"magnetic_order": "ferromagnetic", "kind_of_order_is_decided_in_this_method": false, "net_moment_μB_per_formula_unit": 0.63, "magnetisation_T": 0.022, "site_moments_μB": {"Ba1": 0.03, "Ba2": 0.04, "Ba3": 0.08, "Ba4": -0.03, "In1": -0.09, "In2": 0.1, "In3": 0.11}, "spin_polarisation_at_fermi_level_percent": -15, "with_spin_orbit": {"net_spin_moment_μB_per_formula_unit": 0.77}, "without_it_on_the_same_k_points": {"net_spin_moment_μB_per_formula_unit": 0.78}, "list_of_orders": [{"order": "parallel spins", "energy_meV_per_magnetic_atom": 0}, {"order": "no moments", "energy_meV_per_magnetic_atom": 9.6}]}, "structure": {"cell": {"a": 4.844, "b": 5.203, "c": 13.117}, "sites": [["Ba", "1a", 0, 0, 0], ["Ba", "1b", 0, 0.5, 0.4993], ["Ba", "1c", 0.5, 0, 0.2747], ["Ba", "1d", 0.5, 0.5, 0.7829], ["In", "1a", 0, 0, 0.706], ["In", "1b", 0, 0.5, 0.207], ["In", "1c", 0.5, 0, 0.5734], ["Sn", "1d", 0.5, 0.5, 0.069]], "relaxed_in": "r²SCAN", "starting_structure": "a calculated one from the Alexandria database"}, "ground_state": {"method": "r²SCAN", "program": "dft", "energy_above_hull_meV_per_atom": 49}, "notes_on_the_results": {"notes": ["By their coarse meshes of k-points, the list's energies can be several meV off.", "The polarisation is averaged over about 0.1 eV, and is negative since it favours the minority spin.", "The magnetic order is undecided, since no order with opposed spins was tried. The values are for parallel spins. DFT often gives a metal weak moments that the real one lacks, so this one's may not be real.", "This is the lowest state found from two collinear starts. The list's distances and energies, per magnetic atom, are from rougher runs with fewer k-points, on the structure relaxed from parallel spins. With the two compared states relaxed and with the full k-points, the best other state lies 8.1 meV per magnetic atom higher. The atoms that count as magnetic here are 1/4 of the Ba and all of the In."]}}